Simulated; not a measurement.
{"formula": "Ca2AlSn2", "space_group": "C2/m", "property": "Bader charges", "method": {"name": "r²SCAN, with Bader's analysis of the density", "program": "our DFT code", "known_error": "In our tests on over 100 crystals, our DFT code's and VASP's mean charges of an element differed by 0.01 e in the median, and by about 0.3 e at most, in perchlorates, where our DFT code's match a calculation with all the electrons."}, "notes": ["A Bader charge is not an oxidation state: in a salt it's usually smaller, and in an alloy it also counts how the atoms share the space.", "Our own script averages the atoms' charges, and gives any maximum of the density on a bond between two like atoms of a non-metal or metalloid to those atoms.", "Electrons between the atoms, as in an electride, count as an atom's unless the density has a maximum there.", "The values leave out spin–orbit coupling."], "values": {"mean_charges_e": {"Ca": 1.35, "Al": 0.66, "Sn": -1.68}, "mean_basin_volumes_Å3": {"Ca": 15.9, "Al": 18.5, "Sn": 43.1}}, "structure": {"cell": {"a": 11.731, "b": 4.712, "c": 10.984, "beta": 116.03}, "sites": [["Ca", "4i", 0.0039, 0, 0.1707], ["Ca", "4i", 0.1763, 0, 0.6044], ["Al", "4i", 0.3044, 0, 0.1562], ["Sn", "4i", 0.339, 0, 0.9218], ["Sn", "4i", 0.4632, 0, 0.6132]], "relaxed_in": "r²SCAN", "starting_structure": "a calculated one from the Alexandria database"}, "ground_state": {"method": "r²SCAN", "program": "our DFT code", "energy_above_hull_meV_per_atom": 45, "magnetic_order": "none"}, "run_times": {"this_property": ["Our DFT code, r²SCAN single point with Bader charges (10 atoms, 384 k-points): 14 s on 16 vCPUs (AMD EPYC)."]}}